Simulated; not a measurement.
{"formula": "CaCuF4", "space_group": "I4_1/a", "property": "relaxed structure and formation energy", "method": {"name": "r²SCAN", "program": "dft", "known_error": "On oxides and halides in our tests, it missed measured formation enthalpies by 0.07 eV per atom and volumes by 1% on average. Its competing phases and elements may have used any of our builds. Put on one zero, their energies agreed within 0.13 meV per atom in nine of ten, but about one magnetic run in fifty ended in another state."}, "notes": ["A learned potential took the relaxation's first steps, and DFT finished it. No distortion of lower symmetry was looked for, except any that an order of spins or orbitals brings, so the crystal may be unstable against one.", "The hull is built from a list of measured and predicted phases of these elements, in the same method. Most of those were relaxed by a learned potential and then loosely by DFT, which in a few left the potential's cell as it was.", "In our tests the cohesive energies of 22 transition metals missed by 0.4 eV per atom on average, and a compound carries its elements' errors in proportion.", "The formation energy is relative to fcc Ca, fcc Cu and F₂ molecules.", "r²SCAN can choose the wrong magnetic order, or give one to a crystal that really has none."], "caution": "Some of these results are doubtful; see the notes after them.", "structure": {"origin_choice": 2, "cell": {"a": 5.42, "c": 10.398}, "sites": [["Ca", "4a", 0, 0.25, 0.125], ["Cu", "4b", 0, 0.25, 0.625], ["F", "16f", 0.1504, 0.0428, 0.3148]], "relaxed_in": "r²SCAN", "before_relaxation": {"source": "a calculated one from the Alexandria database", "space_group": "I4_1/a", "origin_choice": 2, "cell": {"a": 5.475, "c": 10.683}, "sites": [["Ca", "4a", 0, 0.25, 0.125], ["Cu", "4b", 0, 0.25, 0.625], ["F", "16f", 0.1528, 0.0419, 0.3136]]}}, "values": {"formation_energy_eV_per_atom": -2.983, "energy_above_hull_meV_per_atom": 77, "cohesive_energy_eV_per_atom": 4.56, "band_gap_eV": 2.03, "gap_is_direct": true, "least_direct_gap_eV": 2.03, "density_g_per_cm3": 3.91, "volume_Å3_per_atom": 12.73, "magnetic_order": "antiferromagnetic", "kind_of_order_is_decided_in_this_method": true, "net_moment_μB_per_formula_unit": 0.0, "dimensions_of_bonding": 3, "is_polar": false, "nearest_neighbours_Å": {"Cu–F": 1.89, "Ca–F": 2.29}, "neighbours": {"Ca": "8 F (4 at 2.29 and 4 at 2.41 Å) [CaF₈ triangular dodecahedron]", "Cu": "4 F at 1.89 Å [CuF₄, with angles of 96 and 141°]", "F": "1 Cu at 1.89 Å and 2 Ca at 2.29 and 2.41 Å"}, "shortest_distances_of_other_pairs_Å": {"Ca–Ca": 3.76, "Ca–Cu": 3.76, "Cu–Cu": 3.76}, "lowest_mixture_of_other_formulas": [{"formula": "Ca2CuF6", "space_group": "Cmce", "share_of_atoms": 0.75, "formation_energy_eV_per_atom": -3.451, "structure_is_by_analogy": true}, {"formula": "CuF2", "space_group": "P2_1/c", "share_of_atoms": 0.25, "formation_energy_eV_per_atom": -1.833, "structure_is_from": "the Materials Project"}], "energy_above_that_mixture_meV_per_atom": 63}, "measured": ["Measured on CaCuF4 (I4/mcm): volume 12.43 Å³/atom (diffraction)."], "notes_on_the_results": {"notes": ["Through its 8 F, Ca shares edges with 4 Ca, and corners with 8 Cu. Through its 4 F, Cu shares corners with 8 Ca.", "The crystal lies 77 meV per atom above another structure of this formula, a measured one (COD 1534090) in space group I4/mcm. That structure has a formation energy of −3.060 eV per atom and 12.5 Å³ per atom, and is listed with 12 atoms in its primitive cell. On its own mesh of k-points, that structure's gap is 2.2 eV in r²SCAN (a full calculation may find another magnetic order, and a gap that differs by about 1 eV).", "The band gap is direct, at the zone-boundary point k = (0, 0, 1). The valence bands are as high at Γ, to within 0.01 eV. Here k is in the reciprocal axes of the conventional cell.", "Without a U, the gap in r²SCAN of a compound with moments on an open d shell can be several times too narrow."]}, "run_times": {"relaxation_and_ground_state": ["The learned potential PET-MAD, first guess at the structure, which DFT may not use (12 atoms): 12 s on 4 vCPUs (AMD EPYC).", "r²SCAN single point, 9 runs (12 atoms): from 6 s (75 k-points, light settings) to 29 s (245 k-points, spin-polarised) on 4 vCPUs (AMD EPYC), summing to 1.9 min.", "r²SCAN single point, 4 runs (24 atoms, spin-polarised, light settings): from 7 s (36 k-points) to 11 s (64 k-points) on 16 vCPUs (AMD EPYC), summing to 38 s.", "r²SCAN relaxation (12 atoms, 75 k-points, spin-polarised, 6 steps): 8 s on 16 vCPUs (AMD EPYC).", "r²SCAN single point with band energies (12 atoms, 245 k-points, bands at 81 k-points, spin-polarised): 19 s on 16 vCPUs (AMD EPYC).", "r²SCAN single point with band energies (12 atoms, 245 k-points, bands at 7 k-points, spin-polarised): 30 s on 4 vCPUs (AMD EPYC).", "Together these used 28 vCPU-minutes."]}}